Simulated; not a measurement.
{"material": "amorphous SiO₂/largely crystalline HfO₂ with an oxide layer of 50% Mo and 50% Ta", "family": "dipole layers between amorphous silica and largely crystalline hafnia", "design": {"dopant": "Mo", "codopant": "Ta", "share": 50}, "added_cations_1e14_per_cm2": {"Mo": 3.63, "Ta": 3.63}, "method": "Learned potentials made this structure. NEP89 quenched the two films, and PET-MAD relaxed them, and then, with every mass set to 25 u, melted the middle of the stack at 5000 K, held it at 3200 K for 4.5 ps, cooled it to 1400 K in 9 ps and then to 100 K, and relaxed it. r²SCAN at 500 eV (PAW, Γ point, dipole correction) then relaxed it for up to 12 steps, towards 0.12 eV/Å. Atoms tagged 0 stayed where the potentials put them, and those tagged 2 moved as one body. The undoped stacks' and crystalline oxides' values were calculated beforehand in the DFT code, with the same PAW files. A threshold shift is the vacuum step of a blank, which is the same stack with a layer of HfO₂, less this stack's.", "check_against_measurements": "This method missed its check: for six elements, differences between mean shifts were 0.32 V off, where 0.25 was allowed and predicting no change gives 0.44. That supports a large change's direction, and not its size. The other quantities are unchecked. No measured shift was compared for Mo.", "limits": "There is no silicon channel, gate metal or fixed charge, and the layer was put at the interface by hand. The potentials have no explicit long-range electrostatics. PET-MAD's energies favour large dipoles more than r²SCAN's do, so it probably exaggerates differences between layers. The slab's free faces can set its gap. The melt's height is fixed by an assumed volume for each oxide, which the added thickness mostly repeats.", "note": "This is one small glass. Its step scatters from glass to glass by 0.6 to 1.2 V, depending on the layer, so only the mean of many is a prediction. A state's shares are as the DFT code divides it among the atoms, and another division would give other shares.", "zero_of_the_shifts": "The blank only adds HfO₂ to HfO₂, which should shift nothing, yet its vacuum step lies 0.26 ± 0.05 V from that of the stack with no layer, for an unknown cause. So the zero of these shifts is unsure by about that much, and those from the blank were mostly more negative than the measured ones.", "threshold_shift_of_all_cells_V": {"mean": -0.344, "standard_error": 0.074, "cells": 125, "mean_from_the_stack_with_no_layer": -0.078}, "r2SCAN": {"vacuum_step_hafnia_less_silica_eV": -0.886, "slab_gap_eV": 1.823, "highest_filled_state_shares": {"Si": 0.0, "O": 0.94, "Hf": 0.06, "Mo": 0.0, "Ta": 0.0}, "lowest_empty_state_shares": {"Si": 0.0, "O": 0.41, "Hf": 0.01, "Mo": 0.54, "Ta": 0.04}, "threshold_shift_V": -0.274, "largest_force_left_eV_per_angstrom": 0.318, "dopants": {"Mo": {"effective_coordination_number": 3.82, "oxygen_bond_angstrom": 1.784, "share_of_its_oxygens_on_Si": 0.22, "share_of_its_oxygens_on_Hf": 0.33}, "Ta": {"effective_coordination_number": 4.75, "oxygen_bond_angstrom": 1.924, "share_of_its_oxygens_on_Si": 0.17, "share_of_its_oxygens_on_Hf": 0.5}}, "Si_O_Si_bridges": 45, "oxygens_on_one_Si": 6, "O_O_bonds": 0}, "structure_from_the_learned_potentials": {"cell_angstrom": [10.5, 10.5, 31.0], "elements": "Si Si O O Si O Si O Si Si O O O O O O Si O O Si O O Si O O O O O Si O O O O Si O O Si Si O O Si O Si Si O O Si Si O O O O O O Si O O O O O O O Si O O Si O Si Si O O Si O O O O O O Hf O Hf O O O Hf O O O O O O O Hf O O Hf O O O Hf O Hf Hf Hf Hf O Hf O Hf Hf O Hf O O O O O Hf O O Hf Hf O O Hf Hf O O O O O O O O O Hf Hf O O O Hf O Hf Hf Mo O O O O O O Ta O O Ta O O O O Mo O O Mo O O O O O O Ta O O Mo Ta", "tags": "010100001110000111011110010011111110011000011100010101100011100111101110222111122111211111221222111121221221211221212112212121111211122211211112111111111111111111111111111111", "positions_angstrom": [[4.026, 0.804, 6.336], [8.042, 3.751, 12.179], [7.85, 9.579, 5.49], [7.665, 6.917, 9.976], [6.425, 9.243, 6.248], [7.815, 1.216, 8.704], [9.622, 6.257, 6.165], [5.628, 2.714, 8.984], [4.61, 8.103, 10.656], [2.723, 2.593, 10.778], [1.328, 5.554, 11.816], [0.784, 2.546, 5.645], [5.471, 4.987, 5.697], [0.204, 5.222, 5.465], [9.85, 6.064, 7.784], [5.148, 7.57, 9.227], [6.858, 2.011, 9.813], [1.742, 10.085, 9.844], [6.724, 6.075, 7.757], [6.315, 6.43, 9.223], [10.359, 4.455, 9.927], [3.618, 3.889, 10.43], [0.423, 4.254, 11.451], [9.876, 7.841, 5.818], [8.093, 5.905, 5.656], [4.278, 9.672, 10.616], [2.8, 4.302, 5.585], [1.184, 4.244, 7.658], [7.51, 8.185, 10.95], [6.133, 0.999, 10.862], [1.643, 6.232, 9.273], [2.285, 2.043, 9.337], [7.653, 2.712, 13.373], [4.735, 4.038, 9.271], [5.706, 5.136, 9.93], [3.598, 0.368, 7.87], [8.024, 10.09, 8.614], [1.835, 6.719, 10.814], [5.983, 8.004, 11.593], [4.524, 2.376, 6.18], [1.084, 0.961, 5.948], [5.212, 10.276, 5.864], [9.383, 9.387, 6.06], [9.328, 9.493, 12.805], [9.635, 3.992, 12.353], [3.611, 1.528, 11.594], [1.238, 4.073, 6.046], [2.177, 0.593, 8.658], [4.113, 4.438, 7.837], [6.583, 0.978, 15.084], [6.049, 7.687, 5.849], [3.362, 7.199, 11.124], [2.629, 0.649, 5.468], [7.934, 9.495, 10.11], [7.988, 1.453, 14.333], [6.734, 9.429, 7.85], [9.28, 9.691, 7.665], [1.032, 0.646, 7.536], [7.694, 3.066, 10.727], [1.408, 2.976, 11.613], [0.829, 7.958, 10.982], [10.432, 10.447, 5.367], [4.257, 4.004, 6.28], [8.39, 0.158, 13.426], [7.325, 5.208, 12.319], [1.138, 9.518, 11.237], [10.193, 10.183, 11.591], [0.467, 5.274, 8.678], [4.776, 0.422, 11.523], [8.427, 8.213, 12.263], [2.09, 9.592, 12.575], [6.55, 6.152, 6.163], [5.476, 9.804, 24.821], [7.941, 8.385, 23.478], [2.926, 9.928, 24.934], [3.084, 9.686, 17.67], [6.637, 3.01, 20.659], [0.182, 1.258, 22.944], [7.892, 3.442, 19.049], [10.449, 9.955, 24.977], [9.777, 1.381, 24.624], [0.858, 8.381, 19.169], [0.215, 8.31, 22.973], [1.084, 1.408, 16.65], [9.544, 4.718, 24.491], [1.208, 10.069, 21.278], [4.301, 8.353, 15.276], [8.611, 6.864, 17.052], [5.832, 8.347, 18.82], [0.232, 4.677, 22.859], [3.037, 6.585, 24.862], [7.966, 4.533, 23.307], [5.372, 1.37, 20.883], [0.541, 3.044, 24.771], [8.41, 6.41, 24.952], [6.697, 9.989, 23.251], [0.742, 6.288, 17.562], [1.389, 2.645, 21.193], [5.407, 4.976, 22.799], [2.5, 3.293, 19.68], [5.505, 1.329, 23.015], [5.157, 8.504, 20.702], [4.18, 8.267, 24.373], [1.87, 3.04, 23.245], [9.938, 8.336, 20.897], [2.693, 8.294, 22.958], [1.582, 9.991, 23.328], [8.708, 5.274, 19.358], [4.232, 1.081, 24.625], [2.326, 9.954, 19.619], [3.517, 5.155, 19.891], [9.603, 8.06, 24.529], [0.35, 6.47, 24.833], [5.4, 8.269, 22.749], [2.771, 4.832, 23.018], [8.991, 6.67, 21.674], [5.758, 1.771, 25.633], [5.346, 4.735, 20.671], [0.249, 0.709, 19.018], [8.628, 2.99, 25.333], [6.906, 6.359, 23.435], [9.988, 5.05, 20.936], [8.016, 0.9, 23.903], [6.13, 6.64, 20.846], [4.3, 4.968, 24.527], [7.3, 6.711, 18.539], [3.076, 0.135, 15.08], [1.047, 6.621, 21.175], [6.325, 4.83, 18.89], [3.457, 3.045, 24.696], [3.267, 8.086, 20.12], [3.321, 6.94, 17.722], [0.968, 4.72, 19.533], [5.529, 6.797, 24.809], [2.71, 1.176, 23.104], [1.664, 6.495, 23.264], [10.205, 1.21, 20.874], [6.433, 10.113, 21.249], [5.989, 4.324, 25.313], [4.097, 2.94, 20.906], [10.03, 8.068, 17.493], [6.779, 8.382, 14.313], [2.091, 6.566, 19.297], [6.818, 2.838, 24.393], [6.914, 6.444, 13.749], [9.339, 9.864, 16.92], [9.114, 10.113, 21.27], [9.767, 3.349, 17.71], [8.139, 1.439, 18.343], [1.099, 8.86, 15.945], [2.212, 3.741, 17.545], [9.691, 1.124, 17.283], [7.943, 5.777, 14.88], [0.541, 0.664, 14.298], [5.519, 9.655, 14.699], [9.276, 3.027, 20.599], [4.369, 2.042, 16.527], [0.53, 4.432, 15.476], [8.968, 1.741, 15.575], [1.4, 9.737, 14.406], [6.825, 3.04, 16.99], [10.344, 8.73, 13.78], [0.627, 4.467, 17.147], [5.373, 5.919, 14.15], [5.985, 6.782, 16.902], [5.604, 1.28, 18.773], [2.792, 1.434, 18.814], [5.082, 10.393, 13.011], [8.806, 8.06, 19.237], [2.825, 0.875, 16.849], [4.004, 10.38, 20.657], [5.612, 10.006, 16.666], [6.016, 1.516, 17.075], [4.69, 8.023, 17.18]]}, "structure_after_r2SCAN": {"cell_angstrom": [10.5, 10.5, 31.0], "elements": "Si Si O O Si O Si O Si Si O O O O O O Si O O Si O O Si O O O O O Si O O O O Si O O Si Si O O Si O Si Si O O Si Si O O O O O O Si O O O O O O O Si O O Si O Si Si O O Si O O O O O O Hf O Hf O O O Hf O O O O O O O Hf O O Hf O O O Hf O Hf Hf Hf Hf O Hf O Hf Hf O Hf O O O O O Hf O O Hf Hf O O Hf Hf O O O O O O O O O Hf Hf O O O Hf O Hf Hf Mo O O O O O O Ta O O Ta O O O O Mo O O Mo O O O O O O Ta O O Mo Ta", "tags": "010100001110000111011110010011111110011000011100010101100011100111101110222111122111211111221222111121221221211221212112212121111211122211211112111111111111111111111111111111", "positions_angstrom": [[4.026, 0.804, 6.336], [8.08, 3.742, 12.166], [7.85, 9.579, 5.49], [7.672, 6.882, 10.023], [6.425, 9.243, 6.248], [7.815, 1.216, 8.704], [9.622, 6.257, 6.165], [5.628, 2.714, 8.984], [4.642, 8.133, 10.659], [2.76, 2.586, 10.817], [1.36, 5.574, 11.805], [0.784, 2.546, 5.645], [5.471, 4.987, 5.697], [0.204, 5.222, 5.465], [9.85, 6.064, 7.784], [5.178, 7.591, 9.23], [6.871, 2.029, 9.807], [1.728, 10.078, 9.836], [6.724, 6.075, 7.757], [6.33, 6.435, 9.231], [10.403, 4.427, 9.922], [3.621, 3.892, 10.426], [0.467, 4.269, 11.448], [9.876, 7.841, 5.818], [8.093, 5.905, 5.656], [4.292, 9.704, 10.648], [2.8, 4.302, 5.585], [1.184, 4.244, 7.658], [7.537, 8.175, 10.974], [6.184, 1.018, 10.877], [1.605, 6.28, 9.279], [2.306, 2.017, 9.385], [7.784, 2.607, 13.273], [4.738, 4.041, 9.271], [5.705, 5.143, 9.93], [3.598, 0.368, 7.87], [8.024, 10.09, 8.614], [1.848, 6.76, 10.818], [6.005, 8.046, 11.59], [4.524, 2.376, 6.18], [1.084, 0.961, 5.948], [5.212, 10.276, 5.864], [9.383, 9.387, 6.06], [9.358, 9.477, 12.835], [9.649, 4.081, 12.326], [3.688, 1.557, 11.645], [1.238, 4.073, 6.046], [2.177, 0.593, 8.658], [4.113, 4.438, 7.837], [6.61, 1.098, 15.039], [6.049, 7.687, 5.849], [3.384, 7.226, 11.104], [2.629, 0.649, 5.468], [7.944, 9.469, 10.093], [8.071, 1.476, 14.367], [6.734, 9.429, 7.85], [9.28, 9.691, 7.665], [1.032, 0.646, 7.536], [7.7, 3.124, 10.695], [1.442, 2.987, 11.649], [0.87, 8.006, 11.068], [10.432, 10.447, 5.367], [4.257, 4.004, 6.28], [8.333, 0.023, 13.606], [7.278, 5.129, 12.512], [1.127, 9.585, 11.262], [10.163, 10.231, 11.613], [0.467, 5.274, 8.678], [4.84, 0.432, 11.558], [8.497, 8.231, 12.242], [2.071, 9.795, 12.586], [6.55, 6.152, 6.163], [5.266, 10.117, 24.758], [7.732, 8.698, 23.415], [2.716, 10.241, 24.871], [3.15, 10.062, 17.612], [6.499, 3.258, 20.553], [-0.066, 1.578, 22.839], [7.869, 3.733, 19.072], [10.239, 10.269, 24.914], [9.568, 1.694, 24.561], [0.818, 8.68, 19.041], [0.008, 8.606, 22.906], [1.016, 1.718, 16.603], [9.335, 5.032, 24.428], [1.064, 10.332, 21.21], [4.4, 8.755, 15.201], [8.56, 7.206, 16.815], [5.769, 8.468, 18.786], [0.052, 5.02, 22.801], [2.828, 6.898, 24.799], [7.756, 4.846, 23.244], [5.224, 1.652, 20.833], [0.331, 3.357, 24.708], [8.201, 6.724, 24.889], [6.488, 10.302, 23.188], [0.682, 6.551, 17.45], [1.254, 2.957, 21.101], [5.223, 5.182, 22.769], [2.421, 3.608, 19.651], [5.296, 1.642, 22.952], [5.063, 8.788, 20.665], [3.971, 8.581, 24.31], [1.661, 3.353, 23.182], [9.878, 8.652, 20.79], [2.484, 8.608, 22.895], [1.372, 10.304, 23.265], [8.708, 5.572, 19.189], [4.023, 1.394, 24.562], [2.23, 10.27, 19.573], [3.462, 5.475, 19.815], [9.393, 8.373, 24.466], [0.141, 6.784, 24.77], [5.154, 8.66, 22.695], [2.561, 5.146, 22.954], [8.91, 6.994, 21.529], [5.548, 2.085, 25.57], [5.258, 5.032, 20.64], [0.426, 0.954, 18.983], [8.418, 3.304, 25.27], [6.697, 6.673, 23.372], [9.927, 5.402, 20.847], [7.807, 1.214, 23.84], [6.002, 6.92, 21.061], [4.09, 5.282, 24.464], [7.342, 6.971, 18.349], [2.884, 0.49, 15.064], [0.97, 6.951, 21.077], [6.298, 5.175, 18.879], [3.247, 3.358, 24.633], [3.196, 8.387, 20.026], [3.227, 7.247, 17.584], [0.924, 5.039, 19.422], [5.319, 7.11, 24.746], [2.501, 1.49, 23.041], [1.454, 6.808, 23.201], [10.005, 1.521, 20.712], [6.308, 10.409, 21.177], [5.779, 4.637, 25.25], [3.992, 3.261, 20.879], [10.013, 8.368, 17.357], [6.898, 8.064, 14.341], [2.04, 6.879, 19.21], [6.608, 3.151, 24.33], [6.697, 6.114, 14.045], [9.266, 10.195, 17.033], [8.997, 10.389, 21.122], [9.751, 3.616, 17.662], [8.518, 1.712, 18.87], [1.05, 9.186, 15.981], [2.188, 3.978, 17.459], [9.721, 1.438, 17.386], [7.38, 5.199, 15.269], [0.388, 0.854, 14.195], [5.929, 9.631, 14.622], [9.164, 3.463, 20.681], [4.441, 2.235, 16.459], [0.485, 4.705, 15.404], [8.962, 1.906, 15.618], [1.378, 10.019, 14.405], [6.982, 2.929, 17.171], [10.427, 8.803, 13.804], [0.604, 4.733, 17.072], [5.05, 5.824, 14.112], [5.9, 7.021, 16.758], [5.634, 1.232, 18.716], [2.833, 1.778, 18.773], [5.243, 10.369, 13.027], [8.778, 8.292, 19.09], [2.78, 1.243, 16.836], [3.876, 10.662, 20.65], [5.911, 10.056, 16.632], [5.974, 1.514, 17.027], [4.659, 8.278, 17.134]]}, "run_times": ["melt and quench of 2 cells with the learned potential PET-MAD, 64 runs (174 atoms): 3,138 to 5,772 s each on 4 vCPUs (AMD EPYC, Intel Xeon).", "r²SCAN relaxation, 128 runs (174 atoms): 139 to 947 s each on 16 vCPUs (AMD EPYC, Intel Xeon).", "HSE06 single point, 4 runs (174 atoms): 534 to 1,585 s each on 16 vCPUs (AMD EPYC, Intel Xeon)."]}